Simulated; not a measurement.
{"formula": "ZrSnO4", "space_group": "I-4m2", "property": "elastic stiffness", "method": {"name": "r²SCAN, from the stresses under strains of about 1% with the atoms relaxed, at 0 K", "program": "dft", "known_error": "In our tests of r²SCAN on semiconductors and insulators without moments, the bulk modulus was typically 6% from the measured one (167 crystals), and the shear modulus 4%, mostly too high (57)."}, "notes": ["The constants are the independent ones, in Voigt's notation, with x along a and y in the plane of a and b.", "The first three moduli are a polycrystal's, as Hill's means of Reuss's and Voigt's bounds, and they give the sound speeds and the Debye temperature. The hydrostatic bulk modulus is a single crystal's, in the limit of zero pressure. The minimum conductivity is Cahill's estimate of what vibrations alone would carry in the same solid fully disordered, at high temperature, and isn't the crystal's.", "An elastically stable crystal can still have unstable vibrations.", "The values leave out spin–orbit coupling.", "The remaining notes are on the crystal's structure and ground state.", "The gap in r²SCAN is typically 20 to 30% too narrow, by our tests."], "caution": "The crystal's structure or ground state is in some doubt; see the notes after the results.", "structure": {"cell": {"a": 3.969, "c": 10.718}, "sites": [["Zr", "2a", 0, 0, 0], ["Sn", "2c", 0, 0.5, 0.25], ["O", "4e", 0, 0, 0.2027], ["O", "4f", 0, 0.5, 0.0541]], "relaxed_in": "r²SCAN", "starting_structure": "a calculated one from the Alexandria database"}, "values": {"bulk_modulus_GPa": 178, "shear_modulus_GPa": 44.5, "young_modulus_GPa": 123, "poisson_ratio": 0.38, "elastically_stable": true, "elastic_constants_GPa": {"C11": 320, "C12": 98.0, "C13": 136, "C33": 230, "C44": 25.8, "C66": 37.3}, "density_g_per_cm3": 5.39, "hydrostatic_bulk_modulus_GPa": 177, "bulk_modulus_bounds_GPa": [177, 179], "shear_modulus_bounds_GPa": [38.0, 51.0], "universal_anisotropy_index": 1.7, "bulk_over_shear_modulus": 4.01, "young_moduli_along_x_y_z_GPa": [237, 237, 141], "linear_compressibilities_along_x_y_z_per_TPa": [1.59, 1.59, 2.46], "longitudinal_sound_speed_km_per_s": 6.64, "transverse_sound_speed_km_per_s": 2.87, "mean_sound_speed_km_per_s": 3.25, "debye_temperature_K": 400, "minimum_lattice_thermal_conductivity_W_per_m_K": 1.2}, "ground_state": {"method": "r²SCAN", "program": "dft", "energy_above_hull_meV_per_atom": 86, "magnetic_order": "none"}, "notes_on_the_results": {"notes": ["The remaining notes are on the crystal's structure and ground state.", "Another structure of this formula, one from Alexandria in space group Cmmm, lies 44 meV per atom below the crystal."]}, "run_times": {"this_property": ["r²SCAN relaxation in a fixed cell for the elastic constants, 5 runs (6 atoms, 200 k-points): from 6 s (1 step) to 20 s (5 steps) on 4 vCPUs (AMD EPYC), summing to 72 s."]}}